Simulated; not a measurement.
{"formula": "CrNi2Zn", "space_group": "P4/mmm", "property": "magnetic ground state among collinear orders", "method": {"name": "r²SCAN", "program": "dft", "known_error": "On metals of V to Ni other than oxides and halides in our tests, it told rightly whether a magnet has a net moment or is an antiferromagnet in 82 of 96, made strong magnets' net moments 14% too large on average, and gave moments to 13 of 22 that have no magnetic order. Its competing phases and elements may have used any of our builds. Put on one zero, their energies agreed within 0.13 meV per atom in nine of ten, but about one magnetic run in fifty ended in another state."}, "notes": ["The moments are spins alone, and a site's is that within a sphere whose radius is about 0.4 of its atom's shortest bond.", "r²SCAN puts the magnetic metals Cr, Fe and Co too low in energy beside many of their compounds, so one that has been made can seem unstable, most of all where that element is among its competing phases.", "Plain r²SCAN's moments in the antiferromagnetic metals that we tested were about right where the measured ones are large, but 1 to 2 μB too high where those are about 2 μB or less. Plain r²SCAN also gives moments, small or large, to many metals that have no magnetic order."], "caution": "Some of these results are doubtful; see the notes after them.", "values": {"magnetic_order": "antiferromagnetic", "kind_of_order_is_decided_in_this_method": true, "net_moment_μB_per_formula_unit": 0.0, "site_moments_μB": {"Cr": [2.6, -2.6]}, "list_of_orders_from_another_structure_or_filling": [{"order": "the ground state's order (spins opposed in all of the Cr–Cr pairs at 2.58 Å and none at 6.98 Å)", "energy_meV_per_magnetic_atom": -490}, {"order": "spins opposed in all of the Cr–Cr pairs at 2.58 Å and all at 6.98 Å", "energy_meV_per_magnetic_atom": -405}, {"order": "spins opposed in half of the Cr–Cr pairs at 2.58 Å and all at 6.98 Å", "energy_meV_per_magnetic_atom": -206}, {"order": "parallel spins", "energy_meV_per_magnetic_atom": 0}]}, "structure": {"cell": {"a": 2.581, "c": 6.976}, "sites": [["Cr", "1a", 0, 0, 0], ["Ni", "2h", 0.5, 0.5, 0.2533], ["Zn", "1b", 0, 0, 0.5]], "relaxed_in": "r²SCAN", "starting_structure": "a calculated one from the Alexandria database"}, "ground_state": {"method": "r²SCAN", "program": "dft", "energy_above_hull_meV_per_atom": 6}, "notes_on_the_results": {"notes": ["By their coarse meshes of k-points, the list's energies can be several meV off.", "The runs in the list of orders had another structure, spin state or filling of the orbitals than the ground state, so their energies don't measure the coupling of its spins.", "Spins are opposed in all of the Cr–Cr pairs at 2.58 Å and in none at 3.65 Å. The spins form alternating (110) layers, 1.8 Å apart.", "This is the lowest state found from 21 collinear starts. The list's distances and energies, per Cr, are from rougher runs with fewer k-points, on one structure close to the final one. With the two compared states relaxed and with the full k-points, this state lies 287 meV per Cr below parallel spins. The list leaves out further states, from +55 up.", "Parallel spins gain 192 meV per Cr when they are relaxed from the opposed order's symmetrised structure and larger moments. The comparison of the orders is with that state."]}}